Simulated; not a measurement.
{"formula": "Cu12Al3Ge", "space_group": "P4/mmm", "property": "orbital make-up of the electronic states", "method": {"name": "r²SCAN, with Löwdin's projections of the states", "program": "our DFT code", "known_error": "In our tests on 61 crystals, our DFT code and VASP agreed within 0.05 eV on a centre and 1 point on a share nine times in ten, but another choice of orbitals often changes a share by 10 to 60% of itself, and typically moves a centre by 0.1 eV, or by 0.3 for an early metal's d and 0.7 for a metal's p."}, "notes": ["Our DFT code projects the states on free atoms' orbitals, made orthogonal by Löwdin's method, and our own script averages over energy, so counts and shares are approximate.", "A shell's centre is the mean energy of the middle 80% of its filled states, over all its element's atoms, and its marks are the means around their 10% and 90% points. Its count includes its share of the bonds, so a formally empty shell has one too.", "Energies are from the Fermi level, and states are counted down to −12 eV, or −17 for Al 3p, Ge 4s and Ge 4p. A shell may have gaps between its marks, so its centre is a mean and needn't be a level. Weight in a distant band can pull a mark far out, and the centre too.", "Densities of states are of both spins, and are converged to about 5%, except beside narrow peaks and in dips. Those at the Fermi level are averaged over about 0.1 eV, so beside a steep edge they take in its tail.", "The rest of the states lies in shells that aren't named, such as most elements' outer s, or in no orbital, as between the atoms. Most metals' empty p shells aren't projected on, so their neighbours' counts and shares take in part of that weight."], "structure": {"cell": {"a": 3.648, "c": 14.589}, "sites": [["Cu", "1a", 0, 0, 0], ["Cu", "1b", 0, 0, 0.5], ["Cu", "2g", 0, 0, 0.2503], ["Cu", "4i", 0, 0.5, 0.1247], ["Cu", "4i", 0, 0.5, 0.3742], ["Al", "1c", 0.5, 0.5, 0], ["Al", "2h", 0.5, 0.5, 0.2489], ["Ge", "1d", 0.5, 0.5, 0.5]], "relaxed_in": "r²SCAN", "starting_structure": "a calculated one from the Alexandria database"}, "values": {"filled_shells": {"Cu 3d": {"electrons_per_atom": 9.7, "centre_eV": -3.51, "lower_mark_eV": -4.9, "upper_mark_eV": -2.3}, "Al 3p": {"electrons_per_atom": 2.7, "centre_eV": -4.14, "lower_mark_eV": -7.8, "upper_mark_eV": -0.6}, "Ge 4s": {"electrons_per_atom": 1.6, "centre_eV": -9.17, "lower_mark_eV": -11.8, "upper_mark_eV": -2.1}, "Ge 4p": {"electrons_per_atom": 3.4, "centre_eV": -4.25, "lower_mark_eV": -7.5, "upper_mark_eV": -0.6}}, "states_at_the_fermi_level_per_eV_per_atom": 0.28, "mean_states_per_eV_per_atom_in_ranges_from_the_fermi_level": {"−1.5 to 0 eV": 0.36, "−0.3 to 0 eV": 0.3, "0 to 0.3 eV": 0.26, "0 to 1.5 eV": 0.23}, "shares_at_the_fermi_level_percent": {"Al 3p": 31, "Cu 3d": 26, "Ge 4p": 11, "Ge 4s": 1, "the rest": 31}, "states_at_the_fermi_level_per_eV_per_atom_of_its_element": {"Cu 3d": 0.095, "Al 3p": 0.46, "Ge 4s": 0.062, "Ge 4p": 0.5}}, "ground_state": {"method": "r²SCAN", "program": "our DFT code", "energy_above_hull_meV_per_atom": 20, "magnetic_order": "none"}, "notes_on_the_results": {"notes": ["Within 1.5 eV of the Fermi level the density of states, per eV and atom and averaged over about 0.1 eV, is highest (0.47) at −1.15 eV. It stays above half of that from −1.53 to +0.78 eV, which reaches beyond those 1.5 eV. Within 1.5 eV of the Fermi level it is lowest (0.19) at the upper end of that range."]}, "run_times": {"this_property": ["Our DFT code, r²SCAN single point with density of states (16 atoms, 300 k-points, 1,620-point k-mesh for the density of states): 29 s on 16 vCPUs (AMD EPYC)."]}}